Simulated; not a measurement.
{"formula": "AgScS2", "space_group": "R3m", "property": "orbital make-up of the electronic states", "method": {"name": "r²SCAN, with Löwdin's projections of the states", "program": "our DFT code", "known_error": "In our tests on 61 crystals, our DFT code and VASP agreed within 0.05 eV on a centre and 1 point on a share nine times in ten, but another choice of orbitals often changes a share by 10 to 60% of itself, and typically moves a centre by 0.1 eV, or by 0.3 for an early metal's d and 0.7 for a metal's p."}, "notes": ["Our DFT code projects the states on free atoms' orbitals, made orthogonal by Löwdin's method, and our own script averages over energy, so counts and shares are approximate.", "A shell's centre is the mean energy of the middle 80% of its filled states, over all its element's atoms, and its marks are the means around their 10% and 90% points. Its count includes its share of the bonds, so a formally empty shell has one too.", "Energies are from the valence-band top, and states are counted down to −12 eV, or −17 for Sc 3d and S 3p. A shell may have gaps between its marks, so its centre is a mean and needn't be a level. Weight in a distant band can pull a mark far out, and the centre too.", "The shares of the highest filled and the lowest empty state are means over any states that are degenerate with them. Those within 0.3 eV can differ, since a flatter band nearby can outweigh that state.", "The rest of the states lies in shells that aren't named, such as most elements' outer s, or in no orbital, as between the atoms. Most metals' empty p shells aren't projected on, so their neighbours' counts and shares take in part of that weight.", "The d shell of Sc is wide enough to take in part of the neighbours' states, so its weight in the filled states can be too high.", "The remaining notes are on the crystal's structure and ground state.", "r²SCAN puts Cu's and Ag's filled d levels too high, so such a compound's gap is typically 0.6 to 1.1 eV too narrow, and can close."], "structure": {"cell": {"a": 3.743, "c": 20.631}, "sites": [["Ag", "3a", 0, 0, 0], ["Sc", "3a", 0, 0, 0.1506], ["S", "3a", 0, 0, 0.4106], ["S", "3a", 0, 0, 0.8825]], "relaxed_in": "r²SCAN", "starting_structure": "a calculated one from the Materials Project"}, "values": {"filled_shells": {"Ag 4d": {"electrons_per_atom": 9.8, "centre_eV": -3.21, "lower_mark_eV": -4.4, "upper_mark_eV": -1.4}, "Sc 3d": {"electrons_per_atom": 1.6, "centre_eV": null, "lower_mark_eV": null, "upper_mark_eV": -1.1}, "S 3p": {"electrons_per_atom": 4.9, "centre_eV": -2.7, "lower_mark_eV": -4.6, "upper_mark_eV": -0.9}}, "shares_within_0.3_eV_of_the_valence_band_top_percent": {"S 3p": 78, "Ag 4d": 17, "Sc 3d": 2, "the rest": 3}, "shares_within_0.3_eV_of_the_conduction_band_bottom_percent": {"Sc 3d": 73, "S 3p": 8, "Ag 4d": 1, "the rest": 18}, "shares_of_the_highest_filled_state_percent": {"S 3p": 85, "Ag 4d": 14, "the rest": 1}, "shares_of_the_lowest_empty_state_percent": {"Sc 3d": 69, "S 3p": 7, "Ag 4d": 2, "the rest": 22}}, "ground_state": {"method": "r²SCAN", "program": "our DFT code", "energy_above_hull_meV_per_atom": 0, "magnetic_order": "none"}, "notes_on_the_results": {"notes": ["Part of Sc 3d lies far down, among the s bands, which pull its lower mark down to −9.4 eV, and can pull its centre too, which comes out at −2.96 eV, so neither is given as a value."]}, "run_times": {"this_property": ["Our DFT code, r²SCAN single point with density of states (4 atoms, 8×8×8 k-mesh, 17×17×17 k-mesh for the density of states): 31 s on 4 vCPUs (AMD EPYC)."]}}